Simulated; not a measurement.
{"formula": "CsKCa2Bi2", "space_group": "P4mm", "property": "band gap", "method": {"name": "HSE06, without phonons or spin–orbit coupling, but for the values that name the coupling", "program": "dft", "known_error": "In our tests on 56 compounds of Tl, Pb or Bi, HSE06 without spin–orbit coupling missed the measured gap by 0.5 eV on average, and was usually too wide."}, "notes": ["HSE06's band edges were sought on its k-mesh, at points where the ground state's bands lie at or near their edges, and where its own levels pointed to a narrower gap. So a place that symmetry doesn't fix is usually taken from those bands, and is only rough.", "The change that spin–orbit coupling makes to the gap is from HSE06 made self-consistent with it.", "In our tests on 16 gaps under 4 eV, HSE06 with the coupling was 0.2 eV narrower than measured on average, and it can be 1 eV narrower in an ionic crystal.", "Coordinates of k are in the reciprocal axes of the conventional cell."], "structure": {"cell": {"a": 5.433, "c": 8.64}, "sites": [["Cs", "1a", 0, 0, 0], ["K", "1b", 0.5, 0.5, 0.2733], ["Ca", "2c", 0.5, 0, 0.6343], ["Bi", "1a", 0, 0, 0.4368], ["Bi", "1b", 0.5, 0.5, 0.8346]], "relaxed_in": "r²SCAN+rVV10", "starting_structure": "a calculated one from the Open Quantum Materials Database"}, "values": {"band_gap_eV": 1.5, "gap_type": "indirect", "valence_top_at": "near k = (0.21, 0.21, 0)", "conduction_bottom_at": "Γ", "least_direct_gap_eV": 1.63, "least_direct_gap_at": "Γ", "band_gap_with_spin_orbit_eV": 1.11, "least_direct_gap_with_spin_orbit_eV": 1.18}, "ground_state": {"method": "r²SCAN+rVV10", "program": "dft", "energy_above_hull_meV_per_atom": 14, "band_gap_eV": 1.42, "band_gap_with_spin_orbit_eV": 1.08, "magnetic_order": "none"}, "run_times": {"this_property": ["HSE06 single point with band energies, 2 runs (6 atoms, bands at 1 k-point): 9 s (64 k-points) and 14 s (18 k-points) on 16 vCPUs.", "HSE06+SOC single point with band energies (6 atoms, 18 k-points, bands at 1 k-point): 18 s on 16 vCPUs (AMD EPYC).", "Together these used 11 vCPU-minutes."]}}